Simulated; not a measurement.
{"formula": "RhAsCl2", "space_group": "P3m1", "property": "refractive index and optical absorption", "method": {"name": "r²SCAN+rVV10 by independent particles, moved to HSE06's gap, without excitons, local fields, phonons or spin–orbit coupling", "program": "dft", "known_error": "In our tests on 54 crystals with direct gaps over 1.2 eV, it missed the refractive index measured below the gap by 3% on average, while Abbe numbers were about a quarter too high, and absorption near the edge was often only half the measured."}, "notes": ["Local fields would lower the index and the absorption most for light polarised perpendicular to its layers. In our tests on four layered semiconductors, that index less the one within the layers was 0.2 to 0.6 too high, so a large birefringence may be half the real one, and a small one many times too small or of the wrong sign.", "The onsets share the error of HSE06's gap. In our tests on 13 compounds of Ru, Rh or Os without moments, to which it gave under 2.3 eV, HSE06's gap was always wider than the measured one, by 0.35 eV on average.", "The remaining notes are on the crystal's structure and ground state.", "In our tests on compounds of Rh, Ir, Pd, Pt or Au with oxygen or a halogen, the gap in r²SCAN+rVV10 was typically 30 to 50% narrower than HSE06's, which may itself be too wide."], "caution": "Some of these results are doubtful; see the notes after them.", "structure": {"cell": {"a": 3.598, "c": 7.644}, "sites": [["Rh", "1a", 0, 0, 0], ["As", "1b", "1/3", "2/3", 0.1436], ["Cl", "1b", "1/3", "2/3", 0.4242], ["Cl", "1c", "2/3", "1/3", 0.8023]], "relaxed_in": "r²SCAN+rVV10", "starting_structure": "a calculated one from the Alexandria database"}, "values": {"refractive_index_at_long_wavelengths": 2.6, "electronic_permittivity": 6.75, "refractive_index_at_589_nm": 2.84, "refractive_index_at_589_nm_by_polarisation": {"across c": 2.95, "along c": 2.63}, "birefringence_at_long_wavelengths": 0.18, "birefringence_at_589_nm": 0.316, "abbe_number": null, "onset_of_direct_absorption_at_1_per_μm_eV": 2.87, "onset_above_band_gap_eV": 0.4, "onset_of_direct_absorption_at_10_per_μm_eV": 3.06, "direct_absorption_at_589_nm_per_μm": 0, "efficiency_of_an_ideal_solar_cell_0.5_μm_thick_by_direct_absorption_percent": 5.1}, "ground_state": {"method": "r²SCAN+rVV10", "program": "dft", "energy_above_hull_meV_per_atom": 1, "magnetic_order": "none"}, "notes_on_the_results": {"notes": ["Every transition is moved up by 0.95 eV, which makes the least direct gap 2.87 eV, as in HSE06. The band gap in HSE06 is 2.46 eV, and without phonons nothing is absorbed between the two.", "The transition across r²SCAN+rVV10's least direct gap, at H, is weak: its Kane energy 2|p|²/m is 0.83 eV, as a mean over polarisations (1.2 across c and 0.00 along c). The first transition at that point whose mean Kane energy is 1 eV or more lies 1.54 eV higher.", "The polarisations' onsets lie close together: their spread, from where one reaches 1 per μm to where all do, is 0.07 eV.", "Up to 10 eV, the mean ε₂, smoothed by 0.1 eV, has peaks of 9.2 at 3.5 eV, 7.9 at 5.0 eV and 9.7 at 6.1 eV.", "The mean index rises by 0.2711 from 656 to 486 nm, for an Abbe number of 6.8, which doesn't count, since with phonons the crystal would absorb some of that light across its indirect gap.", "Sunlight (AM1.5G) offers 6.6 mA/cm² above the band gap of 2.46 eV, of which a film 500 nm thick on a mirror, with no reflection at its front, absorbs 2.6 by direct transitions. With only the radiative loss of a perfect absorber with that gap, a film's efficiency would be 5.1%. With so indirect a gap a real film also absorbs with a phonon's help, as silicon does, and could be far more efficient.", "Spin–orbit coupling, which is left out, narrows the band gap by 0.07 eV, and may move the onsets by as much."]}, "run_times": {"this_property": ["HSE06 single point with band energies (4 atoms, 144 k-points, bands at 6 k-points): 18 s on 16 vCPUs (Intel Xeon).", "r²SCAN+rVV10 single point with independent-particle optics (4 atoms, 243 k-points, 45 bands, k·p interpolation between the k-points): 21 s on 4 vCPUs (Intel Xeon).", "r²SCAN+rVV10 single point with independent-particle optics (4 atoms, 243 k-points, 1 k-point for the optics, 13 empty bands): 13 s on 4 vCPUs (Intel Xeon).", "Together these used 7.1 vCPU-minutes."]}}